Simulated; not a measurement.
{"step": "Ti(CH3)Cl3* → Ti(CH3)Cl2* + Cl*", "face": "γ-TiAl(110)", "about": "Part of a network of reactions for the thermal atomic layer deposition of TiAl on itself. The slab was cut from the crystal at rev-vdW-DF2's lattice (a = 2.808, c = 4.064 Å), and is 8.4 Å thick, with its lowest 57% of atoms held and Al outermost. Its indices are those of the usual four-atom cell, whose a is √2 times that one. In rev-vdW-DF2 it had the lowest surface energy, by only 1 to 3%, of 8 endings of 5 low-index faces that aren't polar, each in its smallest cell, at chemical potentials midway between those of the film's equilibria with its two neighbouring solids. In rev-vdW-DF2's tests of this slab with Cl, CO and an adatom, a finer k-mesh than the energies' moved an energy of adsorption by up to 0.02 eV (1.3%), a wider cell (where the site was the same) by 0.02 eV (1.4%), and more held layers by 0.09 eV (6.0%), where the percentages are of those energies' mean size. The film is taken to be this form of the crystal, though it may grow in another, or be amorphous. The clean slab has no moment in rev-vdW-DF2, but r²SCAN+rVV10 has a magnetic state that is 5 meV an atom lower, which isn't used.", "method": "Plane-wave PAW DFT in our DFT code. rev-vdW-DF2 made the structures and vibrations, from starts that learned potentials proposed, and r²SCAN+rVV10, optB88-vdW and RPBE are single points on those structures. optB88-vdW is close kin to rev-vdW-DF2, so their agreement shows little, and RPBE has no dispersion, so it binds large fragments too weakly. A star marks what is adsorbed. Each fragment is alone in its cell on a clean face, where a film that grows is crowded and rough. Energies are electronic, with no zero-point energy unless they say so. The slab is Al48Ti36, with its lowest 48 atoms held, in a cell of 1.37 nm² by 25 Å, with a dipole correction. Its k-mesh is 2×2 shifted for structures and 3×3 for energies, which are extrapolated from a Gaussian smearing of 0.2 eV. Each energy had a search for lower electronic states. rev-vdW-DF2's also tested for a magnet, and the other methods have spin only where it found one. Wavenumbers are with the slab held still, so by the reduced mass the stretch of a bond to one of its atoms is too low, by up to about half where that atom is much the lighter. Reactants and products are each at their lowest found, and apart, from runs that aren't among those timed here. For a metal complex that any cycle doses, a whole silane, H2, O2, O3 and N2O, that is only among the forms in which it lands from the gas. Free molecules and solids were relaxed in rev-vdW-DF2 too, in cells and meshes of their own, and each method has one cutoff for them and the slab. Atoms count as bonded within 1.22 times the sum of their covalent radii plus 0.1 Å, and hollows of different stacking aren't told apart.", "search": "The learned potential PET-MAD began 18 scans and 40 guesses with the bonds half made, and refined the lowest, which it also tried at 24 other places. Another learned potential climbed from 32 copies of the lowest tops. DFT tried 2 of the lowest paths, and a lower one may exist. Moves between sites and conformers are taken to be faster than the step. One calculator jumped between all these structures, which is the likely cause of any warning on its trajectory's energy.", "known_errors": ["Against 15 barriers of small molecules on Ru, Rh, Ir and NiAl, derived from measurements (three are those of functionals that match molecular beams, one of them RPBE), the mean absolute error was 0.41 eV (46% of the mean size) in rev-vdW-DF2, 0.50 (55%) in r²SCAN+rVV10, 0.35 (39%) in optB88-vdW and 0.16 (18%) in RPBE. On average rev-vdW-DF2 put the 7 from the gas 0.56 eV (77%) too low, the 5 splittings on the surface 0.29 eV (31%) too low and the 3 recombinations 0.28 eV (22%) too high. In rev-vdW-DF2, 29 differences between them of over 0.2 eV (0.87 on average) were 58% off, and 86% had the right sign. So rev-vdW-DF2 missed our pass mark (0.2 eV and 25%, with differences under 50% off and 85% right in sign). RPBE met it. Trends between faces are barely tested. No measured case had a halogen, a precursor or a large ligand, or was on Mo or a silicide.", "In all 26 whole reactions that were checked against tabulated enthalpies (of metal halides, carbonyls and RuO₄), all four methods put the way from the gaseous precursor to the film too far uphill, by a mean 1.6 to 1.9 eV a molecule (47% to 57% of the mean size). Their spread doesn't show this error, and how it's shared among the steps is unknown.", "A random 162 steps were searched again on PET-MAD alone, about three times as hard and from another seed. In rev-vdW-DF2 its top was over 0.1 eV lower (about 14% of a typical barrier) in 24, and that much higher in 11. Only 10 of the lower ones were converged saddles that lead to the products, and those were at most 0.5 eV lower.", "As a test of the program alone, VASP made r²SCAN+rVV10 single points on the same structures for 1099 steps of smaller fragments without spin. Its barriers differed from our DFT code's by a mean 0.004 eV (0.6% of their mean size), and by at most 0.03."], "outcome": "The top is a saddle that was converged on DFT's forces, with a negative curvature along its mode. DFT relaxations from its two sides gave the structures before and after it. Those could stop at 0.05 eV/Å, so either may be a shelf and no true minimum.", "top_above_the_reactants_eV": {"rev-vdW-DF2": 0.55, "r²SCAN+rVV10": 0.61, "optB88-vdW": 0.54, "RPBE": 0.42, "range": "0.19 eV, 36% of their mean size (0.07 eV without RPBE)"}, "top_above_the_free_molecule_eV": {"rev-vdW-DF2": -1.81, "r²SCAN+rVV10": -1.89, "optB88-vdW": -1.84, "RPBE": -0.71, "range": "1.18 eV, 76% of their mean size (0.08 eV without RPBE)", "signs": "agree"}, "reaction_energy_eV": {"rev-vdW-DF2": 0.48, "r²SCAN+rVV10": 0.57, "optB88-vdW": 0.48, "RPBE": 0.33, "range": "0.24 eV, 52% of their mean size (0.09 eV without RPBE)", "signs": "agree"}, "rates": {"about": "By transition-state theory, at kT/h over the highest in free energy of the top and the two sides, with no tunnelling, diffusion or count of equivalent paths. Where two fragments meet, a constant is per site, and is to be multiplied by both coverages. The adsorbate's atoms vibrate harmonically on a rigid slab, with imaginary modes and those under 50 cm⁻¹ raised to that, which understates the entropy of what is loosely bound.", "°C": [200, 300, 400], "forward": {"rev-vdW-DF2_zero_point_change_to_the_top_eV": -0.03, "rev-vdW-DF2_prefactor_over_the_top_at_300_°C_per_s": "2.3e+13", "log10_rate_constant_per_s": {"rev-vdW-DF2": [7.8, 8.8, 9.5], "r²SCAN+rVV10": [7.1, 8.2, 9.0], "optB88-vdW": [7.9, 8.9, 9.6], "RPBE": [9.2, 9.9, 10.5], "range": [2.1, 1.7, 1.5], "range_without_RPBE": [0.8, 0.7, 0.6]}}, "backward": {"rev-vdW-DF2_zero_point_change_to_the_top_eV": -0.01, "rev-vdW-DF2_prefactor_over_the_top_at_300_°C_per_s": "4.1e+12", "log10_rate_constant_per_s": {"rev-vdW-DF2": [11.9, 12.1, 12.2], "r²SCAN+rVV10": [12.2, 12.3, 12.4], "optB88-vdW": [12.0, 12.1, 12.2], "RPBE": [11.7, 11.9, 12.0], "range": [0.5, 0.4, 0.4], "range_without_RPBE": [0.3, 0.2, 0.2]}}, "from_the_gas": {"about": "Of an ideal gas that is trapped at every collision, and then either leaves or takes this step, on 15 sites a nm².", "collisions_per_site_and_s_at_10_Pa": [6200.0, 5600.0, 5200.0], "log10_chance_per_collision": {"rev-vdW-DF2": [0.0, 0.0, 0.0], "r²SCAN+rVV10": [0.0, 0.0, 0.0], "optB88-vdW": [0.0, 0.0, 0.0], "RPBE": [0.0, -0.1, -0.4], "range": [0.0, 0.1, 0.4], "range_without_RPBE": [0.0, 0.0, 0.0]}}}, "in_rev-vdW-DF2": {"apart": {"Ti(CH3)Cl3*": "Ti to 4 Al and 1 Ti; C to 1 Al; Cl to 1 Al (×3)", "Ti(CH3)Cl2*": "Ti to 4 Al and 1 Ti; C to 1 Al; Cl to 1 Al (×2)", "Cl*": "Cl to 2 Al"}, "along_the_path": {"before": {"eV_against_the_top_on_the_structures_mesh": -0.54, "parting_Ti1–Cl8_Å": 2.47, "bonded": "Ti to 4 Al and 1 Ti; C to 1 Al; Cl to 1 Al (×3)"}, "top": {"eV_against_the_top_on_the_structures_mesh": 0.0, "parting_Ti1–Cl8_Å": 4.17, "bonded": "Ti to 4 Al and 1 Ti; C to 1 Al; Cl to 1 Al (×3)"}, "after": {"eV_against_the_top_on_the_structures_mesh": -0.05, "parting_Ti1–Cl8_Å": 4.95, "bonded": "Ti to 4 Al and 1 Ti; C to 1 Al; Cl to 1 Al (×3)"}}, "at_the_top": {"bonds_to_the_slab_Å": {"Ti1–Ti(s)": [2.69], "Ti1–Al(s)": [2.7, 2.86, 2.95, 3.09], "C2–Al(s)": [2.19], "Cl6–Al(s)": [2.45], "Cl7–Al(s)": [2.48], "Cl8–Al(s)": [2.24]}, "own_bonds_Å": {"Ti1–C2": 2.24, "C2–H3": 1.11, "C2–H4": 1.1, "C2–H5": 1.1, "Ti1–Cl6": 2.38, "Ti1–Cl7": 2.35}, "bader_charge_e": -1.8, "bader_charges_e": {"Ti1": 1.14, "C2": -0.72, "H3": 0.01, "H4": 0.03, "H5": 0.03, "Cl6": -0.75, "Cl7": -0.73, "Cl8": -0.83}, "work_function_eV": {"clean": 4.29, "with_it": 4.55}, "d_band_centre_of_the_bonded_atoms_when_clean_eV": 1.13, "largest_move_of_a_slab_atom_Å": 0.16, "wavenumbers_cm-1": "44i 52 56 75 89 114 139 155 165 168 225 253 277 303 344 396 549 622 1186 1356 1380 2847 2942 3002", "structure_Å": "Ti1 0.00 0.00 1.47; C2 1.44 -1.53 2.26; H3 1.24 -0.86 3.13; H4 2.51 -1.77 2.37; H5 0.87 -2.46 2.40; Cl6 -1.87 -1.04 2.50; Cl7 1.23 1.77 2.42; Cl8 -2.23 3.44 2.22; Ti(s) -0.12 0.10 -1.21; Al(s) 1.95 -1.31 0.14; Al(s) -2.27 -1.29 0.10; Al(s) 1.95 1.55 0.06; Al(s) -2.26 1.47 -0.04; Al(s) -2.20 4.31 0.16"}}, "doubts": ["Some of these results are doubtful; see the notes after them."], "notes_on_the_results": {"doubts": ["Ti(CH3)Cl2* has a moment, but r²SCAN+rVV10 would make the whole slab a magnet. So that method ran without spin, and its energy includes rev-vdW-DF2's change with spin, of -0.01 eV.", "Ti(CH3)Cl2* has a moment in RPBE that differs from rev-vdW-DF2's by over 2 μB, so that energy may include the slab's own magnetism."]}, "run_times": ["a search for a fragment's poses with the learned potential PET-MAD (92 atoms): 930 s on 16 vCPUs (AMD EPYC).", "a search for a step's saddles with the learned potential PET-MAD (92 atoms): 827 s on 16 vCPUs (AMD EPYC).", "rev-vdW-DF2 search for a saddle and its ends in our DFT code, with the learned potential PET-MAD choosing the steps, 2 runs (92 atoms): 274 to 1,114 s each on 16 vCPUs (AMD EPYC, Intel Xeon).", "rev-vdW-DF2 relaxation of a slab in our DFT code (84 atoms): 24 s on 16 vCPUs (AMD EPYC).", "rev-vdW-DF2 single point on a slab in our DFT code, with a search for lower electronic states, 3 runs (84 to 92 atoms): 22 to 289 s each on 16 vCPUs (AMD EPYC).", "r²SCAN+rVV10 single point on a slab in our DFT code, with a search for lower electronic states, 2 runs (84 to 92 atoms): 85 to 172 s each on 16 vCPUs (AMD EPYC).", "optB88-vdW single point on a slab in our DFT code, with a search for lower electronic states, 2 runs (84 to 92 atoms): 35 to 49 s each on 16 vCPUs (AMD EPYC).", "RPBE single point on a slab in our DFT code, with a search for lower electronic states, 2 runs (84 to 92 atoms): 26 to 33 s each on 16 vCPUs (AMD EPYC).", "searches for saddles and their ends with a learned potential, and not DFT (92 atoms): 36 s on one shared H100.", "rev-vdW-DF2 force constants of an adsorbate by finite differences in our DFT code, 2 runs (92 atoms): 335 to 402 s each on 16 vCPUs (AMD EPYC)."]}